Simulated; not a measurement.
{"material": "amorphous SiO₂/largely crystalline HfO₂ with an oxide layer of 75% Tc and 25% Na", "family": "dipole layers between amorphous silica and largely crystalline hafnia", "design": {"dopant": "Na", "codopant": "Tc", "share": 75}, "added_cations_1e14_per_cm2": {"Na": 1.81, "Tc": 5.44}, "method": "Learned potentials made this structure. NEP89 quenched the two films, and PET-MAD relaxed them, and then, with every mass set to 25 u, melted the middle of the stack at 5000 K, held it at 3200 K for 4.5 ps, cooled it to 1400 K in 9 ps and then to 100 K, and relaxed it. r²SCAN at 500 eV (PAW, Γ point, dipole correction) then relaxed it for up to 12 steps, towards 0.12 eV/Å. Atoms tagged 0 stayed where the potentials put them, and those tagged 2 moved as one body. The undoped stacks' and crystalline oxides' values were calculated beforehand in the DFT code, with the same PAW files. A threshold shift is the vacuum step of a blank, which is the same stack with a layer of HfO₂, less this stack's. In trials with Tc alone, no chain of bonds joined the silica to the hafnia in 8 of 11 cells. The shift of such a cell is that of two separate faces with the oxide between them, and not of a bonded gate stack.", "check_against_measurements": "This method missed its check: for six elements, differences between mean shifts were 0.32 V off, where 0.25 was allowed and predicting no change gives 0.44. That supports a large change's direction, and not its size. The other quantities are unchecked. No measured shift was compared for Na. No measured shift was compared for Tc.", "limits": "There is no silicon channel, gate metal or fixed charge, and the layer was put at the interface by hand. The potentials have no explicit long-range electrostatics. PET-MAD's energies favour large dipoles more than r²SCAN's do, so it probably exaggerates differences between layers. The slab's free faces can set its gap. The melt's height is fixed by an assumed volume for each oxide, which the added thickness mostly repeats.", "note": "This is one small glass. Its step scatters from glass to glass by 0.6 to 1.2 V, depending on the layer, so only the mean of many is a prediction. A state's shares are as the DFT code divides it among the atoms, and another division would give other shares.", "zero_of_the_shifts": "The blank only adds HfO₂ to HfO₂, which should shift nothing, yet its vacuum step lies 0.26 ± 0.05 V from that of the stack with no layer, for an unknown cause. So the zero of these shifts is unsure by about that much, and those from the blank were mostly more negative than the measured ones.", "r2SCAN": {"vacuum_step_hafnia_less_silica_eV": -2.145, "slab_gap_eV": 1.995, "highest_filled_state_shares": {"O": 0.95, "Si": 0.0, "Hf": 0.05, "Na": 0.0, "Tc": 0.0}, "lowest_empty_state_shares": {"O": 0.47, "Si": 0.0, "Hf": 0.03, "Na": 0.01, "Tc": 0.49}, "threshold_shift_V": 0.485, "largest_force_left_eV_per_angstrom": 0.156, "dopants": {"Na": {"effective_coordination_number": 5.35, "oxygen_bond_angstrom": 2.402, "share_of_its_oxygens_on_Si": 0.0, "share_of_its_oxygens_on_Hf": 0.67}, "Tc": {"effective_coordination_number": 3.94, "oxygen_bond_angstrom": 1.722, "share_of_its_oxygens_on_Si": 0.0, "share_of_its_oxygens_on_Hf": 0.46}}, "Si_O_Si_bridges": 48, "oxygens_on_one_Si": 0, "O_O_bonds": 0}, "structure_from_the_learned_potentials": {"cell_angstrom": [10.5, 10.5, 31.0], "elements": "O O O O O O Si O O O O Si O Si O O O O O O Si Si O O O Si O O Si Si O O Si O O O Si Si O O O Si O Si O Si O O O O O Si Si Si O O Si Si O Si O Si O Si O O O Si O O O Si O Hf Hf O O Hf O Hf Hf O O Hf O O Hf O O O O O Hf Hf Hf O O O O O O Hf O Hf O O O Hf O Hf O Hf Hf Hf O O Hf O O O O O O Hf O O O O O O O O Hf O O O Hf Hf O O Hf Hf O O O Na O O O O O O Tc Tc O O O O O O O O Tc O O O O Tc O Tc Na O O Tc", "tags": "011100101001001010101011100101000010110010110100011001110010010011011101122211221122222221111111222122221222111221111121211112221121122121222111111111111111111111111111111111", "positions_angstrom": [[5.513, 0.102, 5.377], [9.745, 0.658, 9.719], [0.064, 6.387, 11.985], [6.267, 7.054, 10.106], [1.048, 9.253, 6.14], [4.401, 6.578, 8.265], [4.319, 3.54, 9.474], [0.268, 1.223, 5.336], [5.738, 1.003, 12.346], [9.171, 1.807, 7.322], [7.974, 6.078, 5.208], [4.501, 2.019, 12.039], [6.774, 4.021, 6.186], [9.333, 6.546, 7.949], [8.202, 0.218, 11.831], [2.059, 8.61, 8.454], [9.737, 8.785, 11.002], [5.366, 3.629, 8.268], [9.375, 6.629, 9.571], [2.837, 3.448, 8.827], [5.134, 7.683, 9.17], [8.251, 4.642, 5.986], [4.429, 4.84, 10.44], [8.042, 6.916, 11.926], [4.576, 3.544, 12.682], [6.03, 10.327, 8.391], [4.247, 4.987, 6.223], [6.407, 0.083, 9.934], [10.263, 1.562, 8.474], [2.539, 8.771, 9.978], [8.074, 7.434, 7.395], [4.642, 2.486, 5.968], [9.298, 1.867, 5.702], [9.106, 3.44, 5.264], [0.381, 0.456, 12.106], [2.879, 0.58, 5.876], [6.632, 10.396, 11.546], [1.573, 6.121, 11.417], [4.71, 0.629, 7.85], [7.489, 8.835, 5.281], [3.137, 1.218, 12.501], [4.408, 0.924, 6.26], [1.905, 7.581, 10.834], [1.841, 0.939, 11.542], [7.22, 0.104, 7.337], [4.33, 5.056, 12.048], [5.75, 8.758, 8.154], [9.016, 5.047, 7.375], [2.831, 7.26, 6.32], [1.618, 2.414, 10.916], [2.228, 10.262, 10.491], [1.318, 0.357, 6.256], [1.547, 7.996, 7.047], [1.49, 3.499, 9.731], [2.806, 5.601, 12.366], [1.36, 5.002, 10.267], [7.268, 7.373, 5.961], [4.265, 6.544, 6.643], [6.275, 8.867, 12.027], [5.257, 3.793, 6.655], [1.049, 0.831, 7.793], [6.475, 7.267, 11.703], [5.643, 7.14, 6.001], [7.098, 10.354, 5.725], [4.544, 2.246, 10.425], [4.127, 8.528, 10.107], [0.276, 7.023, 7.329], [9.648, 10.4, 11.169], [5.446, 6.201, 12.432], [0.184, 3.063, 8.915], [8.124, 0.929, 5.064], [9.426, 7.184, 11.112], [4.163, 2.48, 20.446], [0.443, 1.875, 25.506], [0.444, 7.13, 25.504], [5.696, 3.028, 25.927], [5.48, 7.749, 18.692], [5.561, 8.799, 20.601], [9.197, 8.279, 25.928], [9.194, 9.715, 24.4], [2.191, 9.054, 20.078], [1.945, 2.104, 21.575], [2.188, 8.277, 25.93], [7.443, 7.131, 25.509], [7.443, 0.625, 23.919], [3.943, 0.625, 23.917], [2.194, 4.464, 24.407], [5.694, 8.279, 25.936], [9.194, 5.837, 25.877], [5.356, 9.916, 22.22], [7.339, 5.683, 19.708], [0.829, 7.416, 20.709], [0.691, 6.218, 18.774], [3.879, 0.967, 21.75], [0.366, 0.815, 21.825], [7.51, 8.68, 19.915], [7.447, 3.352, 24.112], [3.944, 5.877, 23.922], [0.447, 5.868, 23.924], [5.893, 7.693, 14.876], [0.445, 3.342, 24.115], [3.943, 7.128, 25.508], [5.691, 0.587, 25.874], [2.192, 9.712, 24.399], [2.126, 7.711, 18.517], [0.443, 8.592, 24.106], [2.196, 5.835, 25.878], [5.695, 4.468, 24.403], [9.477, 7.388, 18.775], [4.241, 6.075, 21.881], [0.516, 4.771, 20.168], [5.693, 9.716, 24.405], [9.197, 4.466, 24.406], [9.391, 8.588, 20.655], [5.679, 4.731, 22.339], [0.14, 1.953, 16.896], [7.463, 5.56, 21.693], [9.382, 9.783, 22.274], [2.192, 3.024, 25.935], [3.5, 4.257, 15.38], [3.944, 3.35, 24.118], [3.673, 7.665, 20.658], [2.309, 4.98, 22.103], [2.61, 3.744, 20.263], [7.336, 0.671, 20.782], [9.192, 0.585, 25.872], [3.944, 8.599, 24.119], [0.443, 0.618, 23.921], [2.376, 5.094, 18.486], [9.206, 4.608, 22.336], [7.442, 5.878, 23.924], [2.193, 10.041, 22.13], [0.264, 5.792, 21.866], [9.194, 3.027, 25.932], [5.692, 5.837, 25.877], [9.139, 1.926, 22.417], [7.444, 1.881, 25.502], [7.443, 7.159, 18.415], [7.443, 8.599, 24.118], [2.192, 0.582, 25.871], [3.942, 1.877, 25.503], [3.841, 6.524, 18.506], [6.24, 3.973, 15.197], [2.076, 2.499, 18.637], [3.929, 10.182, 20.053], [4.149, 0.559, 17.896], [4.468, 9.769, 16.047], [7.583, 8.725, 16.912], [4.195, 5.134, 20.119], [6.525, 0.501, 18.177], [8.081, 3.284, 17.519], [9.055, 4.011, 15.012], [7.415, 1.886, 21.938], [7.832, 10.423, 17.236], [4.829, 2.493, 17.074], [3.664, 7.068, 16.474], [0.394, 9.95, 20.286], [7.41, 3.353, 21.006], [3.39, 8.32, 13.928], [9.022, 6.984, 21.756], [7.806, 5.955, 16.691], [5.204, 5.198, 17.522], [8.793, 4.506, 16.581], [7.918, 0.773, 15.796], [5.766, 1.971, 22.542], [1.717, 10.435, 18.227], [9.328, 0.048, 18.107], [4.351, 8.226, 15.309], [10.32, 5.06, 17.272], [0.737, 1.403, 18.367], [5.934, 3.597, 19.267], [5.981, 7.174, 21.724], [10.3, 1.843, 19.774], [4.915, 3.985, 16.241]]}, "structure_after_r2SCAN": {"cell_angstrom": [10.5, 10.5, 31.0], "elements": "O O O O O O Si O O O O Si O Si O O O O O O Si Si O O O Si O O Si Si O O Si O O O Si Si O O O Si O Si O Si O O O O O Si Si Si O O Si Si O Si O Si O Si O O O Si O O O Si O Hf Hf O O Hf O Hf Hf O O Hf O O Hf O O O O O Hf Hf Hf O O O O O O Hf O Hf O O O Hf O Hf O Hf Hf Hf O O Hf O O O O O O Hf O O O O O O O O Hf O O O Hf Hf O O Hf Hf O O O Na O O O O O O Tc Tc O O O O O O O O Tc O O O O Tc O Tc Na O O Tc", "tags": "011100101001001010101011100101000010110010110100011001110010010011011101122211221122222221111111222122221222111221111121211112221121122121222111111111111111111111111111111111", "positions_angstrom": [[5.513, 0.102, 5.377], [9.75, 0.658, 9.72], [0.074, 6.4, 11.99], [6.272, 7.037, 10.091], [1.048, 9.253, 6.14], [4.401, 6.578, 8.265], [4.319, 3.546, 9.475], [0.268, 1.223, 5.336], [5.748, 1.007, 12.348], [9.171, 1.807, 7.322], [7.974, 6.078, 5.208], [4.51, 2.027, 12.04], [6.774, 4.021, 6.186], [9.333, 6.546, 7.949], [8.211, 0.223, 11.832], [2.059, 8.61, 8.454], [9.741, 8.788, 10.994], [5.366, 3.629, 8.268], [9.382, 6.624, 9.572], [2.837, 3.448, 8.827], [5.138, 7.681, 9.165], [8.251, 4.642, 5.986], [4.431, 4.84, 10.453], [8.052, 6.919, 11.919], [4.596, 3.552, 12.7], [6.03, 10.327, 8.391], [4.247, 4.987, 6.223], [6.413, 0.103, 9.928], [10.263, 1.562, 8.474], [2.55, 8.772, 9.972], [8.074, 7.434, 7.395], [4.642, 2.486, 5.968], [9.298, 1.867, 5.702], [9.106, 3.44, 5.264], [0.397, 0.444, 12.102], [2.879, 0.58, 5.876], [6.643, 10.406, 11.532], [1.578, 6.124, 11.41], [4.71, 0.629, 7.85], [7.489, 8.835, 5.281], [3.14, 1.24, 12.499], [4.408, 0.924, 6.26], [1.912, 7.585, 10.834], [1.853, 0.942, 11.534], [7.22, 0.104, 7.337], [4.338, 5.068, 12.059], [5.75, 8.758, 8.154], [9.016, 5.047, 7.375], [2.831, 7.26, 6.32], [1.619, 2.413, 10.912], [2.248, 10.264, 10.489], [1.318, 0.357, 6.256], [1.547, 7.996, 7.047], [1.489, 3.499, 9.727], [2.811, 5.613, 12.366], [1.361, 5.0, 10.272], [7.268, 7.373, 5.961], [4.265, 6.544, 6.643], [6.283, 8.873, 11.985], [5.257, 3.793, 6.655], [1.049, 0.831, 7.793], [6.488, 7.272, 11.68], [5.643, 7.14, 6.001], [7.098, 10.354, 5.725], [4.547, 2.257, 10.432], [4.135, 8.519, 10.11], [0.276, 7.023, 7.329], [9.656, 10.401, 11.167], [5.454, 6.226, 12.439], [0.182, 3.064, 8.915], [8.124, 0.929, 5.064], [9.436, 7.187, 11.107], [4.743, 3.275, 20.61], [1.047, 2.691, 25.686], [1.047, 7.946, 25.684], [6.3, 3.844, 26.107], [5.944, 8.285, 18.956], [6.073, 9.528, 20.83], [9.801, 9.096, 26.108], [9.798, 10.531, 24.58], [2.835, 9.782, 20.266], [2.56, 2.931, 21.817], [2.792, 9.094, 26.11], [8.047, 7.947, 25.689], [8.046, 1.442, 24.099], [4.546, 1.442, 24.097], [2.797, 5.28, 24.587], [6.298, 9.095, 26.116], [9.798, 6.653, 26.057], [5.98, 10.712, 22.401], [7.908, 6.391, 19.871], [1.358, 8.304, 20.841], [1.273, 6.998, 18.939], [4.49, 1.75, 21.919], [0.964, 1.664, 22.028], [8.01, 9.432, 20.083], [8.05, 4.168, 24.292], [4.547, 6.693, 24.102], [1.05, 6.684, 24.104], [6.441, 8.504, 14.831], [1.049, 4.159, 24.295], [4.546, 7.944, 25.688], [6.294, 1.404, 26.054], [2.796, 10.529, 24.579], [2.865, 8.317, 18.767], [1.047, 9.408, 24.286], [2.8, 6.651, 26.058], [6.299, 5.284, 24.583], [10.023, 8.152, 18.919], [4.8, 6.825, 22.048], [1.076, 5.636, 20.368], [6.297, 10.532, 24.584], [9.801, 5.282, 24.586], [9.951, 9.462, 20.726], [6.275, 5.498, 22.516], [0.63, 2.386, 17.309], [8.048, 6.351, 21.869], [10.045, 10.576, 22.401], [2.795, 3.841, 26.115], [4.157, 5.12, 15.117], [4.548, 4.167, 24.298], [4.197, 8.566, 21.209], [2.878, 5.77, 22.294], [3.149, 4.483, 20.441], [8.012, 1.473, 21.018], [9.796, 1.401, 26.052], [4.548, 9.415, 24.299], [1.046, 1.435, 24.1], [2.859, 5.705, 18.579], [9.823, 5.467, 22.526], [8.046, 6.694, 24.104], [2.774, 10.873, 22.303], [0.836, 6.681, 22.047], [9.798, 3.843, 26.112], [6.295, 6.653, 26.057], [9.759, 2.743, 22.694], [8.047, 2.698, 25.682], [7.971, 7.901, 18.642], [8.046, 9.416, 24.298], [2.796, 1.399, 26.051], [4.546, 2.694, 25.683], [4.428, 6.997, 18.431], [6.867, 4.648, 15.176], [2.624, 3.024, 18.965], [4.54, 10.957, 20.219], [4.582, 1.364, 18.002], [4.977, 10.386, 16.251], [7.945, 9.53, 17.162], [4.684, 5.935, 20.257], [6.981, 1.392, 18.392], [8.657, 4.067, 17.656], [9.591, 4.86, 15.166], [8.035, 2.674, 22.18], [8.311, 11.18, 17.584], [5.132, 2.914, 16.456], [4.322, 7.635, 16.474], [1.051, 10.871, 20.36], [8.051, 4.143, 21.254], [3.861, 9.066, 14.065], [9.577, 7.831, 21.823], [8.247, 6.724, 16.876], [5.617, 5.458, 17.578], [9.31, 5.326, 16.737], [8.653, 1.539, 16.195], [6.351, 2.747, 22.712], [2.352, 10.992, 18.402], [9.72, 0.619, 18.619], [4.903, 8.921, 15.374], [10.831, 5.882, 17.421], [1.282, 1.899, 18.767], [6.552, 4.359, 19.516], [6.573, 7.909, 21.902], [10.837, 2.624, 20.095], [5.427, 4.534, 16.038]]}, "run_times": ["melt and quench of 2 cells with the learned potential PET-MAD, 64 runs (174 atoms): 2,402 to 5,936 s each on 4 vCPUs (AMD EPYC, Intel Xeon).", "r²SCAN relaxation, 128 runs (174 atoms): 200 to 1,229 s each on 16 vCPUs (AMD EPYC, Intel Xeon).", "HSE06 single point, 3 runs (174 atoms): 1,116 to 1,695 s each on 16 vCPUs (Intel Xeon)."]}